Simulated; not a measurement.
{"formula": "Mg4InGa3", "space_group": "P4/mmm", "property": "Bader charges", "method": {"name": "r²SCAN, with Bader's analysis of the density", "program": "our DFT code", "known_error": "In our tests on over 100 crystals, our DFT code's and VASP's mean charges of an element differed by 0.01 e in the median, and by about 0.3 e at most, in perchlorates, where our DFT code's match a calculation with all the electrons."}, "notes": ["Sites are numbered by element in the order of the structure's list, and are given only where an element's atoms differ by 0.05 e or more.", "A Bader charge is not an oxidation state: in a salt it's usually smaller, and in an alloy it also counts how the atoms share the space.", "Our own script averages the atoms' charges, and gives any maximum of the density on a bond between two like atoms of a non-metal or metalloid to those atoms.", "Electrons between the atoms, as in an electride, count as an atom's unless the density has a maximum there."], "caution": "The crystal's structure or ground state is in some doubt; see the notes after the results.", "values": {"mean_charges_e": {"Mg": 1.53, "In": -1.53, "Ga": -1.53}, "charges_of_unlike_sites_e": {"Ga1": -1.6, "Ga2": -1.34, "Ga3": -1.66}, "mean_basin_volumes_Å3": {"Mg": 6.9, "In": 36.0, "Ga": 31.7}}, "structure": {"cell": {"a": 4.808, "c": 6.858}, "sites": [["Mg", "4i", 0, 0.5, 0.2623], ["In", "1a", 0, 0, 0], ["Ga", "1b", 0, 0, 0.5], ["Ga", "1c", 0.5, 0.5, 0], ["Ga", "1d", 0.5, 0.5, 0.5]], "relaxed_in": "r²SCAN", "starting_structure": "a calculated one from the Alexandria database"}, "ground_state": {"method": "r²SCAN", "program": "our DFT code", "energy_above_hull_meV_per_atom": 64, "magnetic_order": "none"}, "notes_on_the_results": {"notes": ["The remaining notes are on the crystal's structure and ground state.", "Started from a learned potential's guess instead, DFT relaxes the crystal into another form, with space group P4/mmm and 19.57 Å³ per atom, which is 19 meV per atom lower, and which the energy above the hull doesn't count."]}, "run_times": {"this_property": ["Our DFT code, r²SCAN single point with Bader charges (8 atoms, 500 k-points): 14 s on 4 vCPUs (AMD EPYC)."]}}